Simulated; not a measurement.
{"property": "capture of carriers at a defect's level", "host": "monoclinic HfO₂", "formula": "HfO2", "space_group": "P2_1/c", "defect": "Sr on a site of Hf next to Ta on a site of Hf", "symbol": "Sr_Hf–Ta_Hf", "level": "(-1/-2)", "series": ["Capture at the levels of Sr_Hf–Ta_Hf in monoclinic HfO₂", "Capture at the (-1/-2) level of Sr_Hf in monoclinic HfO₂, alone and with a neighbouring defect", "Capture at the (-1/-2) level of Ta_Hf in monoclinic HfO₂, alone and with a neighbouring defect"], "method": "Every value is calculated by DFT, and not measured, in our plane-wave PAW DFT code. Each is under its method's name: the screened hybrid HSE06; DD-r²SCAN, which is r²SCAN with a share of 1/ε∞ = 0.22 of unscreened exact exchange; the middle-range hybrid HISS; or plain r²SCAN, whose gap is too narrow. The cell has 144 sites, on r²SCAN's lattice, with one mean-value k-point and smooth cutoffs centred on 510 eV (HSE06 and HISS) and 540 eV (DD-r²SCAN and r²SCAN). Each charge's start came from a search of many sites, shapes and spins in r²SCAN and HSE06, on an earlier build. HSE06 relaxed those starts. To find two states that a downhill path joins, one charge's structure is then given the other charge and relaxed. Each method relaxed both states at those spins, and followed each along the line through the minima, with closed shells kept unpolarised. Lower electronic states were searched for at both minima's structures, and not at the other points. The points take a looser SCF tolerance than the default, which moved a test's energy by under 0.2 meV. Where the carrier leaves its orbital on the defect, the difference of the two curves is extended as a straight line. Levels have Kumagai and Oba's correction (Phys. Rev. B 89, 195205), and count from that method's own band edges. The ions beyond the cell are added, as a second vibration that a point charge displaces, to the relaxation energies, Huang–Rhys factors, light, barriers and cross-sections. Cross-sections follow Alkauskas, Yan and Van de Walle (Phys. Rev. B 90, 075202), on each method's anharmonic curves. All take HSE06's electron–phonon coupling with the bands within 26 meV of the edge, uncorrected for the cell's charge, and a point charge's Sommerfeld factor at HSE06's harmonic mean mass. That analysis is by our own code. There is no spin–orbit coupling, dispersion term, vibrational entropy or narrowing of the gap by vibrations.", "lab_check": {"result": "This kind missed most of the marks that were set before it was compared with measurements. Only its levels passed. The figures are HSE06's, mostly for Si, Ge and GaN, and no gate oxide or silicon nitride was checked.", "levels": "Passed in HSE06 and DD-r²SCAN, and missed in the other two. 55 of 57 were found, and missed by 0.13 eV on average (10% of the gap), and by up to 0.67. DD-r²SCAN's missed by 0.13, HISS's by 0.18 and r²SCAN's by 0.28. Differences within a host missed by 0.14 eV, which is 90% of their mean size, though those over 0.2 eV had the right sign in 93% of pairs. The only three in oxides (Ga₂O₃ and ZnO) were all about 0.4 eV too shallow (34 to 71% of their depth). HSE06's gaps of GaN and AlN are 8% too narrow, and the other hybrids' 5 to 16% too wide. Oxides' gaps may be further off.", "relaxation_energies": "Missed. 20 were too large by 0.17 eV on average (53% of the measured mean), as an offset and not a factor, and the other hybrids' were larger still. In GaN about 0.07 eV of that comes from how the measured ones are defined. Changes within a host were good to 28%, and those over 0.1 eV had the right sign in 96% of pairs. Ten phonon energies were 37% too low, largely as they leave out the ions beyond the cell.", "light": "Missed. All 16 energies were too low, by 0.45 eV on average (17%; DD-r²SCAN's missed by 12% and HISS's by 11%) and by up to 1.3 in ZnO, though changes over 0.2 eV within a host all had the right sign. Ten widths in GaN were within 11% on average, but their order was unreliable.", "cross_sections": "Missed badly. 30 of 44 got a value. The 16 that release under three times their relaxation energy were off by a median factor of 10, and by up to 10⁵. The other 14 were off by a median factor of about 6,000, and by up to 10¹⁰ or more, nearly all too low, as were all 7 at attractive centres.", "barriers": "Missed. The cross-sections' own had a value for only 11, which missed by 0.02 eV on average, or as much as their size. Of the 16 classical barriers on the curves, 8 were under 0.1 eV, and the rest were 0.12 to 2.3 eV. So a high barrier or a small cross-section here doesn't show that the real capture is slow."}, "known_error": "A random sample, of 69 levels of 25 defects, was repeated in HSE06 in a cell about twice as large, at one k-point. In gaps over 2 eV the levels moved by 0.3% of the gap on average, the relaxation energies by 1.5% of their mean and the barriers by 5% of theirs. In narrower gaps those were 1.3%, 7% and 27%, the last mostly in a few cases. Cross-sections typically moved under twofold, but at worst by over 10⁵ (in Ge). By the later, fuller set of those repeats, about one in nine distances between the minima, and one in seven Huang–Rhys factors, moved by 10% or more. Searching 26 crossings in all coordinates changed their barriers by about 20% of their mean, and lowered 5 by over 0.1 eV. In a small cell, VASP's HSE06 repeated 172 sums of the two relaxation energies to 0.3% of their mean in the wider gaps, and to 0.5% in the narrower. In one more it ended in another electronic state, and was 55% higher. A barrier that rests on an extended curve is rough. Searching 61 defects again, with three times the random moves, found a lower state at 7 of their 183 stable charges (4%).", "definitions": "Q is the mass-weighted distance along the straight line from the higher charge's minimum (x = 0) to the lower's (x = 1). A charge's relaxation energy is its energy at the other's structure above its own minimum. Its phonon energy is from the cell's curvature along Q about that minimum, and its Huang–Rhys factor counts the phonons in its relaxation. A barrier on the curves is the least classical energy at which the two states meet, with the carrier at its band's edge. Tunnelling or a crossing off the line can make a real activation energy far lower, and a repulsive centre's field adds to it. Marcus's is (released − λ)²/4λ, for the mean relaxation energy λ, where the two are within twofold. A capture is inverted if it releases more than the final charge's relaxation energy. Light's energies are vertical ones, between the level and that band's edge. They're given where they lie in the gap and both charges keep the carrier on the defect, and don't show that it glows. A width is at half height, for a Gaussian. It takes one vibration along the line for all those in the cell, and so is narrower than they would give wherever soft and stiff ones both take part. A cross-section is for direct capture by many phonons alone, into one final structure, and is the coefficient over √(3kT/m), with the density-of-states mass. It leaves out capture through excited or hydrogen-like states, other vibrations, Auger capture and light, so a real one can be far larger. The carrier is taken to be in its band, though many oxides trap holes by themselves. A host's atom between the sites, with an empty site beside it, has sometimes just swung aside by about 1 Å, with its bonds whole. A small v is a vacancy.", "notes_with_values_in_HSE06_unless_they_name_another_method": ["In this host HSE06 traps a hole with no defect, about 0.11 eV from its band's edge. So a defect binds one only by as much as its level is deeper than that."], "band_gap_eV": {"HSE06": 5.72, "DD-r²SCAN": 6.58, "HISS": 6.58, "r²SCAN": 4.59}, "level_above_valence_band_eV": {"HSE06": 5.02, "DD-r²SCAN": 5.42, "HISS": 5.57, "r²SCAN": 4.27}, "distance_between_the_minima_u½Å": {"HSE06": 1.66, "DD-r²SCAN": 1.66, "HISS": 1.61, "r²SCAN": 1.62}, "longest_move_of_an_atom_Å": {"HSE06": 0.12, "DD-r²SCAN": 0.13, "HISS": 0.12, "r²SCAN": 0.12}, "part_of_each_relaxation_energy_from_ions_beyond_the_cell_eV": 0.28, "states": [{"charge": -1, "net_spin_μB": 0, "structure_in_HSE06": "One Sr lies on a 7-fold site of Hf, with 7 O at 2.27 to 2.45 Å. One Ta lies on a 7-fold site of Hf, with 7 O at 1.89 to 2.24 Å. Those two atoms are 3.33 Å apart.", "relaxation_energy_eV": {"HSE06": 0.92, "DD-r²SCAN": 0.97, "HISS": 1.01, "r²SCAN": 0.82}, "phonon_energy_meV": {"HSE06": 45, "DD-r²SCAN": 46, "HISS": 49, "r²SCAN": 42}, "Huang_Rhys_factor": {"HSE06": 18.0, "DD-r²SCAN": 18.0, "HISS": 18.0, "r²SCAN": 16.0}}, {"charge": -2, "net_spin_μB": 1, "structure_in_HSE06": "One Sr lies on a 7-fold site of Hf, with 7 O at 2.28 to 2.47 Å. One Ta lies on a 7-fold site of Hf, with 7 O at 1.95 to 2.29 Å. Those two atoms are 3.32 Å apart.", "relaxation_is_a_rough_one_from_an_extended_curve_in": "r²SCAN", "relaxation_energy_eV": {"HSE06": 0.86, "DD-r²SCAN": 0.93, "HISS": 0.98, "r²SCAN": 0.72}, "phonon_energy_meV": {"HSE06": 43, "DD-r²SCAN": 45, "HISS": 47, "r²SCAN": 39}, "Huang_Rhys_factor": {"HSE06": 17.0, "DD-r²SCAN": 18.0, "HISS": 18.0, "r²SCAN": 15.0}}], "electron_capture": {"reaction": "Sr_Hf–Ta_Hf(-1) + e⁻ → Sr_Hf–Ta_Hf(-2)", "centre": "repulsive", "energy_released_eV": {"HSE06": 0.7, "DD-r²SCAN": 1.16, "HISS": 1.01, "r²SCAN": 0.32}, "barrier_rests_on_an_extended_curve_in": "DD-r²SCAN", "barrier_on_the_curves_eV": {"HSE06": 0.01, "DD-r²SCAN": 0.02, "HISS": 0.0, "r²SCAN": 0.06}, "Marcus's_barrier_eV": {"HSE06": 0.01, "DD-r²SCAN": 0.01, "HISS": 0.0, "r²SCAN": 0.07}, "emitted_light_eV": {"DD-r²SCAN": 0.23}, "absorbed_light_that_frees_the_carrier_eV": {"HSE06": 1.61, "DD-r²SCAN": 2.12, "HISS": 2.02, "r²SCAN": 1.14}, "direct_multiphonon_cross_section_at_300_K_cm²": {"HSE06": 8.9e-17, "DD-r²SCAN": 8.9e-17, "HISS": 1.1e-16, "r²SCAN": 1.4e-17}, "its_range_among_the_hybrids_in_decades": 0.1, "in_HSE06": {"coupling_eV_per_u½Å": 0.042, "coupling_taken_at": "Sr_Hf–Ta_Hf(-2)", "Sommerfeld_factor_at_300_K": 0.009, "coefficient_at_300_K_cm³_per_s": 8.3e-10, "cross_section_cm²": {"150 K": 2.5e-17, "450 K": 1.5e-16}, "its_activation_energy_near_300_K_eV": 0.04}}, "hole_capture": {"reaction": "Sr_Hf–Ta_Hf(-2) + h⁺ → Sr_Hf–Ta_Hf(-1)", "centre": "attractive", "energy_released_eV": {"HSE06": 5.02, "DD-r²SCAN": 5.42, "HISS": 5.57, "r²SCAN": 4.27}, "barrier_on_the_curves_eV": {"HSE06": "over 2.5", "DD-r²SCAN": "over 2.5", "HISS": "over 2.5", "r²SCAN": "over 2.5"}, "Marcus's_barrier_eV": {"HSE06": "over 2.5", "DD-r²SCAN": "over 2.5", "HISS": "over 2.5", "r²SCAN": "over 2.5"}, "emitted_light_eV": {"HSE06": 4.11, "DD-r²SCAN": 4.46, "HISS": 4.56, "r²SCAN": 3.45}, "its_width_at_0_K_eV": {"HSE06": 0.53, "DD-r²SCAN": 0.55, "HISS": 0.57, "r²SCAN": 0.51}, "absorbed_light_that_frees_the_carrier_eV": {"DD-r²SCAN": 6.35, "HISS": 6.55}, "doubts_on_the_cross_section": "In HSE06 the capture releases over three times its relaxation energy, where one vibration gives far too little, and other routes usually take over. An attractive centre often captures much faster through its hydrogen-like states.", "direct_multiphonon_cross_section_at_300_K_cm²": {"HSE06": "under 1e-24", "DD-r²SCAN": "under 1e-24", "HISS": "under 1e-24", "r²SCAN": "under 1e-24"}, "in_HSE06": {"coupling_eV_per_u½Å": 0.015, "coupling_taken_at": "Sr_Hf–Ta_Hf(-1)", "Sommerfeld_factor_at_300_K": 30.0}}, "agreement_between_methods": {"the_level_lies": {"in the gap's upper half": "HSE06, DD-r²SCAN, HISS and r²SCAN"}, "the_lower_barrier_on_the_curves_is": {"the electron's": "HSE06, DD-r²SCAN, HISS and r²SCAN"}, "the_electron's_capture_is": {"not inverted": "HSE06 and r²SCAN", "inverted": "DD-r²SCAN and HISS"}, "the_hole's_capture_is": {"inverted": "HSE06, DD-r²SCAN, HISS and r²SCAN"}, "range_of_λ_among_the_hybrids_as_percent_of_its_mean": 11}, "atoms_in_HSE06": {"orbital_that_takes_the_carrier": "By Löwdin's projections at x = 0.5 and one k-point, which can make like atoms differ, it has 65% on Ta1 (mostly d), and 3% on the half of the atoms that is furthest from the defect.", "bonds_and_near_distances_that_change_most_Å_from_-1_to_-2": ["Hf2–O1 2.093 → 1.984", "O1–Ta1 1.888 → 1.994", "O3–Ta1 1.961 → 2.042", "O6–Ta1 2.219 → 2.290", "Hf3–O4 2.295 → 2.226", "Hf1–O6 2.396 → 2.327"], "columns": "atom | place at x = 0, in Å from the defect's middle | move to x = 1, in Å | moments at x = 0 and 1, in μB | Bader charges likewise", "nearest_atoms": ["Sr1 | -1.21 0.18 -1.13 | 0.00 0.00 0.03 | 0.00 0.01 | 1.59 1.58", "Ta1 | 1.21 -0.18 1.13 | 0.04 0.00 -0.03 | 0.00 0.68 | 3.08 2.67", "O1 | -0.33 0.90 1.05 | -0.07 0.03 0.01 | 0.00 0.03 | -1.28 -1.32", "O2 | 0.76 -0.84 -0.64 | 0.06 0.07 -0.07 | 0.00 0.01 | -1.31 -1.32", "O3 | 0.07 -1.64 1.79 | -0.02 -0.03 0.02 | 0.00 0.03 | -1.33 -1.35", "O4 | 1.90 1.27 2.48 | -0.03 0.04 0.04 | 0.00 0.02 | -1.39 -1.40", "O5 | 2.31 -1.17 2.70 | 0.03 -0.01 0.01 | 0.00 0.02 | -1.39 -1.40", "O6 | 2.93 -1.25 0.21 | 0.07 -0.06 -0.08 | 0.00 0.02 | -1.39 -1.40", "O7 | 2.30 1.37 -0.07 | 0.03 0.04 -0.02 | 0.00 0.02 | -1.40 -1.41", "O8 | -0.05 2.01 -1.83 | 0.00 0.00 0.00 | 0.00 0.00 | -1.34 -1.34", "O9 | -2.02 -1.35 -2.65 | 0.00 0.01 0.01 | 0.00 0.00 | -1.40 -1.40", "O10 | -2.46 -1.42 0.18 | -0.01 -0.01 0.00 | 0.00 0.00 | -1.39 -1.39", "O11 | -2.89 1.48 0.04 | -0.04 0.00 -0.01 | 0.00 0.00 | -1.41 -1.41", "O12 | -2.47 1.41 -2.84 | 0.00 0.00 0.00 | 0.00 0.00 | -1.40 -1.41", "Hf1 | 1.70 -2.36 -1.52 | 0.02 0.01 0.01 | 0.00 0.01 | 2.76 2.75", "Hf2 | -1.68 2.42 1.55 | 0.02 -0.03 -0.01 | 0.00 0.03 | 2.77 2.73", "Hf3 | 0.78 2.86 3.71 | 0.00 0.00 0.00 | 0.00 0.01 | 2.76 2.76"]}, "curves_in_HSE06": {"columns": "x | Q in u½Å | the cell's energy in eV above its own minimum, of Sr_Hf–Ta_Hf(-1) | of Sr_Hf–Ta_Hf(-2). Brackets mark a point that the curve leaves out, as one charge's electrons are changing their state there or before it, and a dash one that wasn't obtained.", "points": ["-1.89 | -3.14 | 2.615 | –", "-1.41 | -2.34 | 1.412 | –", "-0.94 | -1.56 | 0.610 | –", "-0.46 | -0.77 | 0.145 | (1.094)", "0.00 | 0.00 | 0.000 | 0.573", "0.25 | 0.41 | 0.041 | 0.328", "0.50 | 0.83 | 0.161 | 0.147", "0.75 | 1.24 | 0.359 | 0.037", "1.00 | 1.66 | 0.633 | 0.000", "1.49 | 2.46 | 1.377 | 0.142", "2.00 | 3.31 | 2.457 | 0.603", "2.51 | 4.16 | 3.862 | 1.405", "3.05 | 5.05 | 5.659 | 2.608"]}, "host_crystal": {"primitive_cell_Å": ["5.1136 0.0000 -0.0068", "0.0000 5.1816 0.0000", "-0.8647 0.0000 5.2237"], "supercell_matrix": [[-1, 2, -1], [1, 2, 1], [2, -1, -1]], "nearest_image_Å": 12.4, "means_over_directions_in_r²SCAN": {"optical_permittivity": 4.55, "static_permittivity": 17.6, "mean_longitudinal_optical_phonon_meV": 83}, "masses_of_one_band_and_valley_in_HSE06": {"electron": {"density_of_states": 1.6, "harmonic_mean": 1.3}, "hole": {"density_of_states": 3.1, "harmonic_mean": 2.7}}}, "run_times": ["HSE06 relaxation and search for lower electronic states in our DFT code, 3 runs (144 atoms): 32 to 45 s each on one H100.", "HSE06 in our DFT code: both charges' relaxations, the points of both curves, and the searches for lower electronic states (144 atoms): 282 s on one H100.", "HSE06 relaxation of the perfect supercell, and band edges in the primitive cell, in our DFT code (144 atoms): 19 s on one H200.", "HSE06 electron–phonon couplings with the band edges in our DFT code (144 atoms): 171 s on one H100.", "DD-r²SCAN in our DFT code: both charges' relaxations, the points of both curves, and the searches for lower electronic states (144 atoms): 401 s on one H100.", "DD-r²SCAN relaxation of the perfect supercell, and band edges in the primitive cell, in our DFT code (144 atoms): 17 s on one H200.", "HISS in our DFT code: both charges' relaxations, the points of both curves, and the searches for lower electronic states (144 atoms): 349 s on one H100.", "HISS relaxation of the perfect supercell, and band edges in the primitive cell, in our DFT code (144 atoms): 49 s on one H200.", "r²SCAN in our DFT code: both charges' relaxations, the points of both curves, and the searches for lower electronic states (144 atoms): 1,049 s on 32 vCPUs (AMD EPYC 9755).", "r²SCAN relaxation of the perfect supercell, and band edges in the primitive cell, in our DFT code (144 atoms): 20 s on 32 vCPUs (AMD EPYC)."]}